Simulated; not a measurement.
{"formula": "LaCo5P2", "space_group": "Immm", "property": "Bader charges", "method": {"name": "r²SCAN, with Bader's analysis of the density", "program": "our DFT code", "known_error": "In our tests on over 100 crystals, our DFT code's and VASP's mean charges of an element differed by 0.01 e in the median, and by about 0.3 e at most, in perchlorates, where our DFT code's match a calculation with all the electrons."}, "notes": ["Sites are numbered by element in the order of the structure's list, and are given only where an element's atoms differ by 0.05 e or more.", "A Bader charge is not an oxidation state: in a salt it's usually smaller, and in an alloy it also counts how the atoms share the space.", "Our own script averages the atoms' charges, and gives any maximum of the density on a bond between two like atoms of a non-metal or metalloid to those atoms.", "Electrons between the atoms, as in an electride, count as an atom's unless the density has a maximum there.", "The remaining notes are on the crystal's structure and ground state.", "r²SCAN puts the magnetic metals Cr, Fe and Co too low in energy beside many of their compounds, so one that has been made can seem unstable, most of all where that element is among its competing phases.", "r²SCAN can give a metal moments that are too large, or that the real one lacks, and can choose the wrong order."], "structure": {"cell": {"a": 3.709, "b": 6.344, "c": 8.92}, "sites": [["La", "2a", 0, 0, 0], ["Co", "2d", 0.5, 0, 0.5], ["Co", "8l", 0, 0.1863, 0.3484], ["P", "4j", 0.5, 0, 0.2618]], "relaxed_in": "r²SCAN", "starting_structure": "a calculated one from the Alexandria database"}, "values": {"mean_charges_e": {"La": 1.45, "Co": -0.01, "P": -0.7}, "charges_of_unlike_sites_e": {"Co1": -0.1, "Co2": 0.01}, "mean_basin_volumes_Å3": {"La": 18.7, "Co": 11.7, "P": 14.0}}, "ground_state": {"method": "r²SCAN", "program": "our DFT code", "energy_above_hull_meV_per_atom": 186, "magnetic_order": "ferrimagnetic"}, "run_times": {"this_property": ["Our DFT code, r²SCAN single point with Bader charges (8 atoms, 1,152 k-points, spin-polarised): 69 s on 16 vCPUs (AMD EPYC)."]}}